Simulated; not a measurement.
{"formula": "SrLa5", "space_group": "P4/mmm", "property": "plasma frequency and Fermi velocity", "method": {"name": "r²SCAN", "program": "The DFT code and BoltzTraP2 26.3.1", "known_error": "In our tests on 28 metals, its plasma frequencies missed the measured ones by 13% in the median and were mostly too high, most of all in the magnets Fe and FeSn, at 1.7 and 2.6 times the measured."}, "notes": ["BoltzTraP2 interpolated the bands from 225 irreducible k-points. The sums over the Fermi surface are at 300 K, without spin–orbit coupling. The plasma frequency is Drude's, unscreened. All electrons are taken to have one mean free path λ, which isn't calculated. Correlations that make electrons heavier are left out.", "These are the figures of the magnetic order that is given, and can change much with that order.", "The remaining notes are on the crystal's structure and ground state.", "r²SCAN can give a metal moments that are too large, or that the real one lacks, and can choose the wrong order."], "structure": {"cell": {"a": 3.814, "c": 17.013}, "sites": [["Sr", "1a", 0, 0, 0], ["La", "1d", 0.5, 0.5, 0.5], ["La", "2g", 0, 0, 0.3446], ["La", "2h", 0.5, 0.5, 0.1939]], "relaxed_in": "r²SCAN", "starting_structure": "a calculated one from the Alexandria database"}, "values": {"plasma_frequency_eV": 2.1, "rms_fermi_velocity_1e5_m_per_s": 2.97, "resistivity_times_mean_free_path_1e-16_ohm_m2": 34.6, "lowest_plasma_frequency_eV": 0.76, "highest_plasma_frequency_eV": 2.52, "resistivity_times_mean_free_path_along_best_axis_1e-16_ohm_m2": 24.3, "resistivity_times_mean_free_path_along_worst_axis_1e-16_ohm_m2": 222}, "ground_state": {"method": "r²SCAN", "program": "dft", "energy_above_hull_meV_per_atom": 15, "magnetic_order": "antiferromagnetic"}, "notes_on_the_results": {"notes": ["The plasma frequency is 2.52 eV in the ab plane and 0.76 along c, with a root mean square of 2.10. On their own k-mesh, these sums have 0.79 states per eV and atom at the Fermi level.", "The resistivity times λ is 24.3 × 10⁻¹⁶ Ω m² in the ab plane and 222 along c, with a harmonic mean of 34.6."]}, "run_times": {"this_property": ["r²SCAN single point with band energies, 5 runs (6 atoms, 324 k-points, spin-polarised): from 33 s (bands at 225 k-points) to 62 s (bands at 320 k-points) on 16 vCPUs, summing to 4.0 min.", "BoltzTraP2, band interpolation and Boltzmann transport, 3 runs (6 atoms, 14 bands): from 3 s (98 irreducible k-points) to 5 s (225 irreducible k-points) on 4 vCPUs (AMD EPYC), summing to 12 s.", "Together these used 65 vCPU-minutes."]}}